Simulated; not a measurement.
{"formula": "Cd3CoCl8", "space_group": "R-3m", "property": "refractive index and optical absorption", "method": {"name": "r²SCAN+U+rVV10 by independent particles, moved to HSE06's gap, without excitons, local fields, phonons or spin–orbit coupling", "program": "dft", "known_error": "We have no test on magnets, and in our tests on 54 other crystals with direct gaps over 1.2 eV, it missed the refractive index measured below the gap by 3% on average."}, "notes": ["In a magnet one shift for all transitions is crude, and those within an ion's own shell, which colour many such crystals, are missing. Local fields would lower the index and the absorption most for light polarised perpendicular to its layers. In our tests on four layered semiconductors, that index less the one within the layers was 0.2 to 0.6 too high, so a large birefringence may be half the real one, and a small one many times too small or of the wrong sign.", "The onsets share the error of HSE06's gap. In our tests on 44 magnetic insulators of 3d metals, HSE06 missed the measured gap, mostly an edge of absorption, by 0.7 eV on average, and was usually too wide.", "The remaining notes are on the crystal's structure and ground state.", "In our tests on five chlorides and bromides, the gap in r²SCAN with a U was up to 1.5 eV too narrow.", "r²SCAN+U+rVV10 can choose the wrong magnetic order, or give one to a crystal that really has none."], "values": {"refractive_index_at_long_wavelengths": 1.84, "electronic_permittivity": 3.38, "refractive_index_at_589_nm": 1.87, "refractive_index_at_589_nm_by_polarisation": {"across c": 1.89, "along c": 1.83}, "birefringence_at_long_wavelengths": 0.049, "birefringence_at_589_nm": 0.053, "abbe_number": 39, "onset_of_direct_absorption_at_1_per_μm_eV": 4.65, "onset_above_band_gap_eV": 0.24, "onset_of_direct_absorption_at_10_per_μm_eV": 6.01, "direct_absorption_at_589_nm_per_μm": 0, "efficiency_of_an_ideal_solar_cell_0.5_μm_thick_by_direct_absorption_percent": 0.0}, "structure": {"cell": {"a": 7.543, "c": 17.402}, "sites": [["Cd", "9d", 0.5, 0, 0.5], ["Co", "3b", 0, 0, 0.5], ["Cl", "6c", 0, 0, 0.2496], ["Cl", "18h", 0.1574, 0.8426, 0.5798]], "relaxed_in": "r²SCAN+U+rVV10 (U = 2.3 eV on Co)", "starting_structure": "a calculated one from the Alexandria database"}, "ground_state": {"method": "r²SCAN+U+rVV10", "program": "dft", "energy_above_hull_meV_per_atom": 11, "magnetic_order": "antiferromagnetic"}, "notes_on_the_results": {"notes": ["Every transition is moved up by 1.06 eV, which makes the least direct gap 4.41 eV, as in HSE06. That is also its band gap.", "The transition across r²SCAN+U+rVV10's least direct gap is forbidden or nearly so: its Kane energy 2|p|²/m is under 0.01 eV. The first transition at that point whose mean Kane energy is 1 eV or more lies 1.21 eV higher.", "The polarisations' onsets lie close together: their spread, from where one reaches 1 per μm to where all do, is 0.06 eV.", "Up to 11 eV, the mean ε₂, smoothed by 0.1 eV, has peaks of 4.2 at 8.1 eV and 5.1 at 9.3 eV.", "The remaining notes are on the crystal's structure and ground state.", "The crystal's relaxation began in space group C2/m with 12 atoms in the primitive cell, and ended within 0.03 Å of the higher symmetry of space group R-3m.", "The spins lie 7.3 Å or more apart and hardly couple, so they would be paramagnetic at all but the lowest temperatures."]}, "run_times": {"this_property": ["HSE06 single point with band energies (24 atoms, 12 k-points, bands at 6 k-points, spin-polarised): 2.1 min on 16 vCPUs (Intel Xeon).", "r²SCAN+U+rVV10 single point with independent-particle optics, 2 runs (24 atoms, 108 k-points, spin-polarised): 2.6 min (1 k-point for the optics, 57 empty bands) and 2.4 h (115 empty bands, k·p interpolation between the k-points) on 16 vCPUs (Intel Xeon).", "Together these used 39 vCPU-hours."]}}